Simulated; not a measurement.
{"formula": "MnHfF6", "space_group": "C2/m", "property": "relaxed structure and formation energy", "method": {"name": "r²SCAN+U+rVV10 (U = 1.7 eV on Mn)", "program": "our DFT code", "known_error": "On oxides and halides with a U in our tests, it missed measured formation enthalpies by 0.03 eV per atom and volumes by 2% on average; but in 131 F-rich crystals, r²SCAN+rVV10, mostly without a U, made every volume smaller than the measured one, by 6% on average. Its competing phases and elements may have used any of our builds. Put on one zero, their energies agreed within 0.13 meV per atom in nine of ten, but about one magnetic run in fifty ended in another state."}, "notes": ["A learned potential took the relaxation's first steps, and DFT finished it. No distortion of lower symmetry was looked for, except any that an order of spins or orbitals brings, so the crystal may be unstable against one.", "The values with spin–orbit coupling rest on a further run, with no atom moved and the spins started along c. All the others leave it out.", "The hull is built from a list of measured and predicted phases of these elements, in the same method. Most of those were relaxed by a learned potential and then loosely by DFT, which in a few left the potential's cell as it was.", "The energies of the metals with a U, and of O₂, F₂ and Cl₂, each have a shift that is fitted to measured formation enthalpies.", "In our tests on fluorides of Cr and Co, the method favoured the metal's higher valence by about 0.2 eV per metal atom, which bears on the energy above the hull.", "A label such as F1 counts that element's sites, in the structure's order.", "The formation energy is relative to Mn's fitted energy, hcp Hf and F₂'s fitted energy.", "In our tests on five chlorides and bromides, the gap in r²SCAN with a U was up to 1.5 eV too narrow. We have tested no fluoride, whose gap may be several eV too narrow.", "r²SCAN+U+rVV10 can choose the wrong magnetic order, or give one to a crystal that really has none."], "caution": "Some of these results are doubtful; see the notes after them.", "values": {"formation_energy_eV_per_atom": -3.578, "energy_above_hull_meV_per_atom": 86, "band_gap_eV": 4.57, "gap_is_direct": false, "least_direct_gap_eV": 5.01, "density_g_per_cm3": 5.28, "volume_Å3_per_atom": 13.66, "magnetic_order": "ferromagnetic", "kind_of_order_is_decided_in_this_method": false, "net_moment_μB_per_formula_unit": 5.0, "formation_energy_with_spin_orbit_eV_per_atom": -3.576, "band_gap_with_spin_orbit_eV": 4.57, "dimensions_of_bonding": 2, "is_polar": false, "nearest_neighbours_Å": {"Hf–F": 2.0, "Mn–F": 2.06}, "neighbours": {"Mn": "6 F (2 at 2.06 and 4 at 2.17 Å) [MnF₆ octahedron, angles 73 to 107°]", "Hf": "6 F (2 at 2.00 and 4 at 2.01 Å) [HfF₆ octahedron, angles 80 to 100°]", "F1": "1 Hf at 2.00 Å and 1 Mn at 2.06 Å (Hf–F–Mn 178°)", "F2": "1 Hf at 2.01 Å and 1 Mn at 2.17 Å (Hf–F–Mn 104°)"}, "shortest_distances_of_other_pairs_Å": {"Mn–Hf": 3.29}, "lowest_mixture_of_other_formulas": [{"formula": "HfF4", "space_group": "P2_1/c", "share_of_atoms": 0.625, "formation_energy_eV_per_atom": -4.096, "structure_is_by_analogy": true}, {"formula": "MnF2", "space_group": "Pbcn", "share_of_atoms": 0.375, "formation_energy_eV_per_atom": -2.944, "structure_is_from": "the Materials Project"}], "energy_above_that_mixture_meV_per_atom": 86}, "measured": ["Measured on MnHfF6 (Fm-3m): density 4.25 g/cm³ (X-ray density, X-ray powder diffraction)."], "structure": {"cell": {"a": 5.224, "b": 8.192, "c": 5.22, "beta": 101.99}, "sites": [["Mn", "2a", 0, 0, 0], ["Hf", "2d", 0, 0.5, 0.5], ["F", "4i", 0.25, 0, 0.7418], ["F", "8j", 0.2319, 0.3424, 0.7375]], "relaxed_in": "r²SCAN+U+rVV10 (U = 1.7 eV on Mn)", "before_relaxation": {"source": "a calculated one from the Alexandria database", "space_group": "C2/m", "cell": {"a": 5.288, "b": 8.917, "c": 5.286, "beta": 102.14}, "sites": [["Mn", "2a", 0, 0, 0], ["Hf", "2d", 0, 0.5, 0.5], ["F", "4i", 0.2533, 0, 0.7419], ["F", "8j", 0.2307, 0.3543, 0.7344]]}}, "repeats": [{"of": "relaxation and ground state", "report": ["VASP relaxed MnHfF₆ again in r²SCAN+U+rVV10, from our DFT code's structure but with its own starting spins, with VASP's own PAW files. Our DFT code's values are in brackets.", "It has space group C2/m, with a = 5.218 Å (5.224 Å), b = 8.190 Å (8.192 Å), c = 5.214 Å (5.220 Å), β = 102.04° (101.99°), and no atom shifted by more than 0.002 Å within the cell.", "Formation energy: −3.580 eV per atom (−3.578).", "Volume: 13.62 Å³ per atom (13.66).", "Gap: 4.41 eV (4.57).", "Net moment: 5.00 μB per formula unit (5.00).", "Largest site moment: 4.24 μB (4.22).", "VASP's U acts within its atomic spheres, on other orbitals than our DFT code's, so the codes differ more than they would without a U. VASP's fitted energies for Mn and F were matched to our DFT code's results, so the formation energies agree partly by construction.", "Magnetism: undecided, since the lowest states are too close to rank with confidence. One has opposed spins and no net moment, and the results here are for another, which is ferromagnetic, with a net moment of 5.00 μB per formula unit (μ₀M = 0.535 T). The moments within atomic spheres, whose radii are about 0.4 of each atom's shortest bond and so grow with it, are Mn 4.24 μB.", "No state is clearly lower than this one, of those found from six collinear starts. On the structure relaxed from parallel spins, rougher runs with fewer k-points give the states these energies in meV per Mn, by the share of Mn–Mn pairs that are opposed: all at 4.85 Å and none at 5.22 Å, −5.1; half at 4.85 Å and all at 5.22 Å, −3.3; all at 4.85 Å and half at 5.22 Å, −2.0; none at 4.85 Å and half at 5.22 Å, −0.9; parallel, 0. With each relaxed and with the full k-points, the best other state lies 0.6 meV per Mn lower. That is within these runs' error, and here parallel spins are shown. The gap depends on the order: in r²SCAN+U+rVV10 and on the same k-points, the other state, with opposed spins and no net moment, has a gap that is 0.14 eV wider. The list leaves out further states, from +2.6 up."], "run_times": {"this_calculation": ["The learned potential PET-OMat, finite-difference Hessian to precondition DFT's relaxation, 5 runs: from 8 s (8 atoms) to 10 s (16 atoms) on 4 vCPUs (Intel Xeon), summing to 43 s."]}}], "notes_on_the_results": {"notes": ["Another state ties with parallel spins, which are shown by convention.", "The lowest orders that were compared lie within 1 meV per magnetic atom of each other, so in this method the crystal would order only below about 10 K, if at all, unless other pairs of spins couple more strongly.", "Through its 6 F, Mn shares edges with 2 Hf, and corners with 2 Hf. Through its 6 F, Hf shares edges with 2 Mn, and corners with 2 Mn.", "The strongest bonds, judged by their lengths, form layers, and the shortest contact between those is F–F at 2.81 Å.", "Another structure of this formula, one from the Materials Project in space group Fm-3m, lies 50 meV per atom below the crystal. That structure has a formation energy of −3.629 eV per atom and 17.2 Å³ per atom, and is listed with 8 atoms in its primitive cell. On its own mesh of k-points, that structure's gap is 4.6 eV in r²SCAN+U+rVV10 (a full calculation may find another magnetic order, and a gap that differs by about 1 eV).", "The HfF₄ in the mixture lies 9 meV per atom below a measured form, which is in space group C2/c (COD 1539700).", "The MnF₂ in the mixture lies 3 meV per atom below its usual form, which is in space group P4_2/mnm (COD 9007535).", "The magnetic order is undecided, since the lowest states are too close to rank with confidence.", "The gap depends on the order: in r²SCAN+U+rVV10 and on the same k-points, another state, with opposed spins and no net moment, has a gap that is 0.38 eV wider.", "Occupations of the d shells' natural orbitals, out of 1 for each spin, with U = 1.7 eV on Mn: Mn, majority 1.00 × 4, 0.99 and minority 0.07, 0.06, 0.02 × 3.", "The band gap is indirect, from the zone-boundary point k = (0, 0, 0.5) to Γ. Both edges of the gap belong to the majority spin. The least direct gap within one spin lies at Γ. Here k is in the reciprocal axes of the conventional cell."]}, "run_times": {"relaxation_and_ground_state": ["The learned potential PET-OMat, first guess at the structure, which DFT may not use (8 atoms): 8 s on 4 vCPUs (AMD EPYC).", "Our DFT code, r²SCAN+U+rVV10 single point, 10 runs (spin-polarised): from 8 s (8 atoms, 80 k-points) to 20 s (16 atoms, 48 k-points, light settings) on 4 vCPUs, summing to 1.9 min.", "Our DFT code, r²SCAN+U+rVV10 single point, 7 runs (spin-polarised, light settings): from 7 s (8 atoms, 240 k-points) to 12 s (16 atoms, 120 k-points) on 16 vCPUs (AMD EPYC), summing to 63 s.", "Our DFT code, r²SCAN+U+rVV10 relaxation, 4 runs (spin-polarised): from 9 s (8 atoms, 84 k-points, 2 steps) to 16 s (16 atoms, 196 k-points, 2 steps) on 16 vCPUs (AMD EPYC), summing to 51 s.", "Our DFT code, r²SCAN+U+rVV10 single point with band energies, 3 runs (8 atoms, 392 k-points, spin-polarised): from 9 s (bands at 32 k-points) to 13 s (bands at 158 k-points) on 16 vCPUs (AMD EPYC), summing to 32 s.", "Our DFT code, r²SCAN+U+rVV10 single point with band energies (8 atoms, 60 k-points, bands at 12 k-points, spin-polarised): 11 s on 4 vCPUs (Intel Xeon).", "Our DFT code, r²SCAN+U+rVV10+SOC single point with band energies (8 atoms, 60 k-points, bands at 12 k-points): 8 s on 16 vCPUs (AMD EPYC).", "Together these used 50 vCPU-minutes."]}}